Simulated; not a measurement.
{"formula": "Nb3W2Mo4", "space_group": "P-3m1", "property": "relaxed structure and formation energy", "method": {"name": "r²SCAN", "program": "dft", "known_error": "On alloys and other crystals with few anions or none in our tests, it missed measured formation enthalpies by 0.05 eV per atom and volumes by 1.5% on average. Its competing phases and elements may have used any of our builds. Put on one zero, their energies agreed within 0.13 meV per atom in nine of ten, but about one magnetic run in fifty ended in another state."}, "notes": ["A learned potential took the relaxation's first steps, and DFT finished it. No distortion of lower symmetry was looked for, except any that an order of spins or orbitals brings, so the crystal may be unstable against one.", "The values with spin–orbit coupling rest on a further run, with no atom moved. All the others leave it out.", "The hull is built from a list of measured and predicted phases of these elements, in the same method. Most of those were relaxed by a learned potential and then loosely by DFT, which in a few left the potential's cell as it was.", "In our tests the cohesive energies of 22 transition metals missed by 0.4 eV per atom on average, and a compound carries its elements' errors in proportion.", "The states at the Fermi level are averaged over about 0.1 eV.", "A label such as Nb1 counts that element's sites, in the structure's order.", "The formation energy is relative to bcc Nb, bcc W and bcc Mo.", "Our list of phases has no other structure of this formula, so none was compared."], "structure": {"cell": {"a": 4.514, "c": 8.339}, "sites": [["Nb", "1a", 0, 0, 0], ["Nb", "2d", "1/3", "2/3", 0.439], ["W", "2d", "1/3", "2/3", 0.7817], ["Mo", "2c", 0, 0, 0.3331], ["Mo", "2d", "1/3", "2/3", 0.1105]], "relaxed_in": "r²SCAN", "before_relaxation": {"source": "a calculated one from the Alexandria database", "space_group": "P-3m1", "cell": {"a": 4.53, "c": 8.39}, "sites": [["Nb", "1a", 0, 0, 0], ["Nb", "2d", "1/3", "2/3", 0.439], ["W", "2d", "1/3", "2/3", 0.7814], ["Mo", "2c", 0, 0, 0.3329], ["Mo", "2d", "1/3", "2/3", 0.1102]]}}, "values": {"formation_energy_eV_per_atom": -0.105, "energy_above_hull_meV_per_atom": 9, "cohesive_energy_eV_per_atom": 6.52, "band_gap_eV": 0.0, "states_at_fermi_level_per_eV_per_atom": 0.45, "unenhanced_sommerfeld_coefficient_mJ_per_K2_per_mol_of_atoms": 1.06, "density_g_per_cm3": 11.63, "volume_Å3_per_atom": 16.35, "magnetic_order": "none", "formation_energy_with_spin_orbit_eV_per_atom": -0.1, "band_gap_with_spin_orbit_eV": 0.0, "states_at_fermi_level_with_spin_orbit_per_eV_per_atom": 0.45, "dimensions_of_bonding": 3, "is_polar": false, "nearest_neighbours_Å": {"Nb–Mo": 2.74, "W–Mo": 2.74}, "neighbours": {"Nb1": "8 Mo (6 at 2.76 and 2 at 2.78 Å) and 6 W at 3.18 Å", "Nb2": "7 Mo (1 at 2.74, 3 at 2.75 and 3 at 3.23 Å), 3 Nb at 2.80 Å and 4 W (1 at 2.86 and 3 at 3.19 Å)", "W": "7 Mo (1 at 2.74, 3 at 2.76 and 3 at 2.78 Å) and 7 Nb (1 at 2.86, 3 at 3.18 and 3 at 3.19 Å)", "Mo1": "7 Nb (3 at 2.75, 1 at 2.78 and 3 at 3.23 Å), 3 W at 2.78 Å and 4 Mo (1 at 2.78 and 3 at 3.20 Å)", "Mo2": "4 Nb (1 at 2.74 and 3 at 2.76 Å), 4 W (1 at 2.74 and 3 at 2.76 Å) and 6 Mo (3 at 3.19 and 3 at 3.20 Å)"}, "lowest_mixture_of_other_formulas": [{"formula": "Nb3W2Mo3", "space_group": "Immm", "share_of_atoms": 0.494, "formation_energy_eV_per_atom": -0.117, "structure_is_by_analogy": true}, {"formula": "NbWMo2", "space_group": "Fm-3m", "share_of_atoms": 0.395, "formation_energy_eV_per_atom": -0.107, "structure_is_from": "OQMD"}, {"formula": "Nb4Mo5", "space_group": "P-3m1", "share_of_atoms": 0.111, "formation_energy_eV_per_atom": -0.133, "structure_is_by_analogy": true}], "energy_above_that_mixture_meV_per_atom": 9}, "notes_on_the_results": {"notes": ["The relaxed crystal is itself among the listed phases, one from Alexandria.", "No lower state came from starting with parallel spins."]}, "run_times": {"relaxation_and_ground_state": ["The learned potential PET-MAD, first guess at the structure, which DFT may not use (9 atoms): 14 s on 4 vCPUs (AMD EPYC).", "r²SCAN single point, 4 runs (9 atoms): from 5 s (75 k-points, spin-polarised) to 10 s (726 k-points) on 4 vCPUs, summing to 33 s.", "r²SCAN single point (9 atoms, 243 k-points, spin-polarised, light settings): 5 s on 16 vCPUs (AMD EPYC).", "r²SCAN relaxation (9 atoms, 320 k-points, 6 steps): 18 s on 4 vCPUs (Intel Xeon 6975P-C).", "r²SCAN relaxation (9 atoms, 726 k-points, 4 steps): 3 s on one H100 GPU.", "r²SCAN single point with band energies (9 atoms, 375 k-points, bands at 208 k-points): 19 s on 16 vCPUs (Intel Xeon).", "r²SCAN single point with density of states (9 atoms, 196 k-points, 1,568-point k-mesh for the density of states): 13 s on 4 vCPUs (Intel Xeon 6975P-C).", "r²SCAN+SOC single point with density of states (9 atoms, 196 k-points, 1,568-point k-mesh for the density of states): 3 s on one H100 GPU.", "Together these used 12 vCPU-minutes and 6 s of an H100."]}}